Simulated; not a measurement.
{"formula": "C11H10N2O5S", "space_group": "P-1", "property": "relaxed structure and formation energy", "method": {"name": "r²SCAN+rVV10", "program": "dft", "known_error": "On molecular and organic crystals with hydrogen in our tests, none with a Hubbard U, it put 14 formation energies 0.1 eV per atom below their measured enthalpies, and made volumes 5% too small, on average. Its competing phases and elements may have used any of our builds. Put on one zero, their energies agreed within 0.13 meV per atom in nine of ten, but about one magnetic run in fifty ended in another state."}, "notes": ["The hull is built from a list of measured and predicted phases of these elements, in the same method. Most of those were relaxed by a learned potential and then loosely by DFT, which in a few left the potential's cell as it was.", "The formation energy leaves out zero-point energy, which matters with so much hydrogen.", "The cohesive energy is relative to free atoms, and not to free molecules.", "An organic compound can lie far above the hull and still keep, since its bonds change only over high barriers.", "The groups are judged by their atoms' distances, and leave out bonds to metals.", "A label such as C1 counts that element's sites, in the structure's order.", "The formation energy is relative to graphite, H₂ molecules, O₂ molecules, N₂ molecules and orthorhombic S₈.", "Our list of phases has no other structure of this formula, so none was compared.", "In a crystal of molecules, the gap in r²SCAN+rVV10 was typically 35 to 45% narrower than by G₀W₀ in our tests."], "values": {"formation_energy_eV_per_atom": -0.285, "energy_above_hull_meV_per_atom": 301, "cohesive_energy_eV_per_atom": 4.94, "band_gap_eV": 4.4, "gap_is_direct": false, "least_direct_gap_eV": 4.45, "density_g_per_cm3": 1.64, "volume_Å3_per_atom": 9.85, "magnetic_order": "none", "covalent_groups_of_non_metals_per_formula_unit": {"C11H10N2O5S": 1}, "dimensions_of_bonding": 0, "is_polar": false, "nearest_neighbours_Å": {"C–H": 1.08, "C–O": 1.21, "C–N": 1.27, "C–C": 1.38, "O–S": 1.42}, "neighbours": {"C1": "3 C (1 at 1.39, 1 at 1.40 and 1 at 1.51 Å)", "C2 and C7": "1 H at 1.09 Å, 1 N at 1.46 to 1.48 Å and 2 C at 1.51 to 1.57 Å", "C3, C4, C8 and C9": "1 H at 1.08 to 1.09 Å and 2 C at 1.38 to 1.40 Å (C–C–C 119 to 121°)", "C5": "1 H at 1.08 Å and 2 N at 1.27 and 1.40 Å (N–C–N 115°)", "C6": "2 C at 1.38 and 1.39 Å and 1 O at 1.42 Å", "C10": "2 O at 1.21 and 1.33 Å (125° apart) and 1 C at 1.52 Å", "C11": "3 H at 1.09 Å and 1 O at 1.44 Å", "H1, H2, H3, H4, H5, H6, H7, H8, H9 and H10": "1 C at 1.08 to 1.09 Å", "O1": "1 C at 1.21 Å", "O2": "1 C at 1.42 Å and 1 S at 1.60 Å (C–O–S 115°)", "O3": "2 C at 1.33 and 1.44 Å (117° apart)", "O4 and O5": "1 S at 1.42 Å", "N1": "2 C at 1.27 and 1.46 Å (108° apart)", "N2": "2 C at 1.40 and 1.48 Å (108° apart) and 1 S at 1.63 Å", "S": "3 O (2 at 1.42 and 1 at 1.60 Å, the nearest two 122° apart) and 1 N at 1.63 Å"}, "lowest_mixture_of_other_formulas": [{"formula": "(NH4)2SO4", "space_group": "Pna2_1", "share_of_atoms": 0.517, "formation_energy_eV_per_atom": -0.92, "structure_is_from": "the Materials Project"}, {"formula": "C", "share_of_atoms": 0.379}, {"formula": "H2O", "space_group": "R-3", "share_of_atoms": 0.103, "formation_energy_eV_per_atom": -1.067, "structure_is_from": "the Materials Project"}], "energy_above_that_mixture_meV_per_atom": 301}, "structure": {"cell": {"a": 6.715, "b": 9.421, "c": 9.528, "alpha": 80.79, "beta": 73.76, "gamma": 87.8}, "sites": [["C", "2i", 0.0118, 0.4024, 0.2049], ["C", "2i", 0.0123, 0.742, 0.8377], ["C", "2i", 0.0722, 0.6719, 0.2769], ["C", "2i", 0.0942, 0.414, 0.6362], ["C", "2i", 0.1008, 0.9361, 0.6463], ["C", "2i", 0.1223, 0.5461, 0.6741], ["C", "2i", 0.1711, 0.1526, 0.1733], ["C", "2i", 0.1763, 0.4916, 0.1183], ["C", "2i", 0.2067, 0.6249, 0.1533], ["C", "2i", 0.2536, 0.0889, 0.0314], ["C", "2i", 0.4127, 0.1608, 0.7764], ["H", "2i", 0.0377, 0.7283, 0.9473], ["H", "2i", 0.0956, 0.7766, 0.3035], ["H", "2i", 0.2018, 0.9983, 0.5485], ["H", "2i", 0.2028, 0.3801, 0.5401], ["H", "2i", 0.2814, 0.455, 0.0221], ["H", "2i", 0.3, 0.2119, 0.1861], ["H", "2i", 0.2854, 0.1222, 0.7426], ["H", "2i", 0.3337, 0.693, 0.0835], ["H", "2i", 0.4748, 0.2608, 0.7066], ["H", "2i", 0.466, 0.9198, 0.2275], ["O", "2i", 0.2465, 0.9645, 0.0168], ["O", "2i", 0.2957, 0.6274, 0.5804], ["O", "2i", 0.3352, 0.1963, 0.9233], ["O", "2i", 0.4529, 0.6539, 0.7789], ["O", "2i", 0.4696, 0.1737, 0.4567], ["N", "2i", 0.0928, 0.0446, 0.3036], ["N", "2i", 0.1859, 0.8267, 0.7298], ["S", "2i", 0.3899, 0.7352, 0.6592]], "relaxed_in": "r²SCAN+rVV10", "before_relaxation": {"source": "a measured one from the Crystallography Open Database", "space_group": "P-1", "cell": {"a": 6.894, "b": 9.539, "c": 9.718, "alpha": 80.82, "beta": 72.41, "gamma": 88.45}, "sites": [["C", "2i", 0.0091, 0.4043, 0.2079], ["C", "2i", 0.0126, 0.7386, 0.8349], ["C", "2i", 0.0626, 0.6702, 0.2792], ["C", "2i", 0.102, 0.4159, 0.6352], ["C", "2i", 0.1038, 0.9291, 0.6426], ["C", "2i", 0.1264, 0.5464, 0.6736], ["C", "2i", 0.1664, 0.1599, 0.1756], ["C", "2i", 0.1726, 0.4943, 0.1231], ["C", "2i", 0.1988, 0.6259, 0.158], ["C", "2i", 0.2438, 0.0909, 0.0396], ["C", "2i", 0.4085, 0.1497, 0.7849], ["H", "2i", 0.0272, 0.7264, 0.9354], ["H", "2i", 0.0823, 0.7601, 0.3037], ["H", "2i", 0.1855, 0.9831, 0.5542], ["H", "2i", 0.1961, 0.3861, 0.5519], ["H", "2i", 0.2673, 0.4645, 0.04], ["H", "2i", 0.2801, 0.216, 0.1863], ["H", "2i", 0.2953, 0.1109, 0.7601], ["H", "2i", 0.3103, 0.6861, 0.0989], ["H", "2i", 0.4686, 0.2328, 0.7122], ["H", "2i", 0.4881, 0.9227, 0.2148], ["O", "2i", 0.2287, 0.9687, 0.031], ["O", "2i", 0.2995, 0.6295, 0.5806], ["O", "2i", 0.3339, 0.1915, 0.9282], ["O", "2i", 0.4468, 0.659, 0.7738], ["O", "2i", 0.4749, 0.1725, 0.4575], ["N", "2i", 0.0866, 0.0543, 0.3085], ["N", "2i", 0.1861, 0.8247, 0.7285], ["S", "2i", 0.3867, 0.7367, 0.6572]]}}, "measured": ["Measured at 173 K: a = 6.894 Å, b = 9.539 Å, c = 9.718 Å, α = 80.82°, β = 72.41° and γ = 88.45° (Gao et al., Organic & biomolecular chemistry, 2014; COD 7153902). The relaxed volume is 5.0% smaller. In the measured cell, the relaxed fractional coordinates put every atom but H within 0.17 Å of its measured place, and every H within 0.27 Å. A measured place of H is often rough, above all where it was found with X-rays, which hardly see H and put it too near the atom that it is bonded to."], "notes_on_the_results": {"notes": ["DFT reaches this structure both by itself and after a learned potential has taken the relaxation's first steps. No distortion of lower symmetry was looked for, except any that an order of spins or orbitals brings, so the crystal may be unstable against one.", "The strongest bonds, judged by their lengths, form separate C₁₁H₁₀O₅N₂S groups, and the shortest contact between those is H–O at 2.25 Å. Between atoms other than H it is C–O at 2.95 Å.", "No moments survive from a start with parallel spins.", "The band gap is indirect, from the zone-boundary point k = (0.5, 0, 0) to the zone-boundary point k = (0, 0.5, 0.5). The least direct gap lies at a point near k = (0.24, 0.47, 0.31). Here k is in the reciprocal axes of the conventional cell."]}, "run_times": {"relaxation_and_ground_state": ["The learned potential PET-MAD, first guess at the structure, which DFT may not use (58 atoms): 42 s on 4 vCPUs (Intel Xeon).", "r²SCAN+rVV10 single point, 2 runs (58 atoms, 16 k-points, spin-polarised): 12 to 16 s each on 16 vCPUs.", "r²SCAN+rVV10 relaxation, 5 runs (58 atoms): from 12 s (24 k-points, 2 steps) to 47 s (16 k-points, 20 steps) on 16 vCPUs, summing to 2.2 min.", "r²SCAN+rVV10 single point with band energies, 3 runs (58 atoms, 24 k-points): from 9 s (bands at 15 k-points) to 28 s (bands at 77 k-points) on 16 vCPUs (AMD EPYC), summing to 56 s.", "Together these used 61 vCPU-minutes."]}}